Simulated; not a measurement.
{"formula": "YRhPdAu", "space_group": "Pmmm", "property": "optical response and colour of a metal", "method": {"name": "r²SCAN", "program": "dft", "known_error": "In our tests on 21 metals, its reflectance near 633 nm missed the measured one by 4 percentage points in the median, but by 19 to 28 in copper, TiN and AuAl₂, and in an earlier test by 38 in VN."}, "notes": ["The spectrum is that of independent particles, without local fields or spin–orbit coupling. The free electrons' damping isn't calculated, but taken as 0.1 eV. The transitions between bands are smeared by 0.1 eV, and their lifetimes, which would smooth peaks and dips, are left out.", "A reflectance is a flat surface's at normal incidence, and the colour is that of its mirror reflection in daylight. They and ε are means over polarisations. The film is free-standing and has that mean ε, and the sunlight is AM1.5G. The sphere is far smaller than the wavelength, and a value for a range is a mean over photon energy.", "r²SCAN puts the filled d bands of Au too high, so any transitions from them begin too low, in a true metal by some tenths of an eV.", "The lowest plasmon is taken as the first energy at which ε₁ rises through zero with an ε₂ under 2, or under 5 if that zero is sharp. The strongest peak of energy loss can lie far higher. Over 8 eV ε₁ often grazes zero, so the plasmon can be many eV wide, and another zero could have counted. Its energy hasn't been tested against measurement."], "structure": {"cell": {"a": 3.931, "b": 4.164, "c": 4.255}, "sites": [["Y", "1a", 0, 0, 0], ["Rh", "1f", 0.5, 0.5, 0], ["Pd", "1d", 0.5, 0, 0.5], ["Au", "1g", 0, 0.5, 0.5]], "relaxed_in": "r²SCAN", "starting_structure": "a calculated one from the Alexandria database"}, "values": {"unscreened_plasma_energy_of_free_electrons_eV": 4.48, "least_unscreened_plasma_energy_over_polarisations_eV": 4.12, "polarisation_of_plasmon_and_onset": "along c", "lowest_plasmon_eV": 12.17, "interband_onset_eV": null, "reflectance_percent": {"450 nm": 55, "550 nm": 52, "633 nm": 51, "650 nm": 50}, "permittivity_at_633_nm": {"ε1": 13, "ε2": 22}, "interband_ε2": {"0.5 eV": 24, "0.75 eV": 14, "1 eV": 10, "1.25 eV": 17, "1.5 eV": 16, "2 eV": 22, "3 eV": 21, "5 eV": 6.9}, "colour_CIELAB": {"L*": 78, "a*": -1, "b*": -3, "C*": 3}, "sunlight_absorbed_by_an_opaque_piece_percent": 47, "daylight_through_a_10_nm_film_percent": 18, "width_of_hyperbolic_range_eV": 0.0, "absorption_of_a_small_sphere_in_water_um2_per_um3": {"400 to 700 nm": 9.9, "700 to 1350 nm": 5.6}, "mean_interband_ε2_from_800_to_2500_nm": 15}, "ground_state": {"method": "r²SCAN", "program": "dft", "energy_above_hull_meV_per_atom": 9, "magnetic_order": "none"}, "notes_on_the_results": {"notes": ["The free electrons' plasma energy is 4.48 eV (4.4 along a, 4.1 along b and 4.9 along c). The plasmon is given for light polarised along c, where the crystal conducts best. That polarisation's ε₁ first rises through zero at 0.98 eV, but with an ε₂ of 12 that is too damped to count as a plasmon. The lowest zero that is sharp, or has little loss, is the plasmon at 12.17 eV.", "Up to 8 eV, the mean ε₂ of the transitions between bands has a local peak of 25 at 2.4 eV. For light polarised along c, the ε₂ of the transitions between bands is already over 1 at 0.3 eV, the lowest energy that is looked at, so no onset is given. A clear window, in which it stays under 1 just above the plasmon, is looked for only where the plasmon lies under 5 eV.", "At 633 nm, depending on the polarisation, it reflects 52% along a, 51% along b and 50% along c, a contrast of 2 points.", "Between 0.5 and 5 eV, a small sphere of it in water absorbs with its most prominent peak at 0.93 eV, where its cross-section for each volume is 8.2 μm² per μm³ and ε is −3.5 + 12i for the polarisation that absorbs most. By 5 eV that cross-section has risen further, to 73. The sphere's plasmon needs ε₁ near −3.5 and a small ε₂.", "From 6.63 eV to 7.44 eV, ε₁ is negative for one polarisation and positive for another, and that is the widest of several such stretches. But to count as hyperbolic it has to be larger in size than ε₂ in both, and no such range is 0.05 eV wide. Within that stretch it comes nearest at 6.80 eV, where ε is −2.6 + 3.5i along a, −0.35 + 4.8i along b and 0.51 + 4.3i along c."]}, "run_times": {"this_property": ["r²SCAN single point with independent-particle optics (4 atoms, 864 k-points, 432-point k-mesh for the optics, 70 bands, k·p interpolation between the k-points): 55 s on 4 vCPUs (AMD EPYC)."]}}